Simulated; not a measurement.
{"layers_of": "NH", "formula": "HN", "series": "Only the coverage changes.", "face": "RuAl(110)", "about": "Part of a network of reactions for the thermal atomic layer deposition of RuAl on itself. The slab was cut from the crystal at rev-vdW-DF2's lattice (a = 2.993 Å), and is 6.3 Å thick, with its lowest 50% of atoms held and Al and Ru outermost. In rev-vdW-DF2 its surface energy is 42% above that of the lowest face that was tried, (100), at chemical potentials midway between those of the film's equilibria with its two neighbouring solids. In rev-vdW-DF2's tests of this slab with Cl, CO and an adatom, a finer k-mesh than the energies' moved an energy of adsorption by up to 0.007 eV (0.4%), a wider cell (where the site was the same) by 0.01 eV (0.6%), and more held layers by 0.05 eV (2.7%), where the percentages are of those energies' mean size. The clean slab has no moment in rev-vdW-DF2, but r²SCAN+rVV10 has a magnetic state that is 1 meV an atom lower, which isn't used.", "method": "Plane-wave PAW DFT in our DFT code. rev-vdW-DF2 made the structures and vibrations, from starts that learned potentials proposed, and r²SCAN+rVV10, optB88-vdW and RPBE are single points on those structures. optB88-vdW is close kin to rev-vdW-DF2, so their agreement shows little. RPBE has no dispersion, so it binds large fragments too weakly, to the slab and to each other. A star marks what is adsorbed. Energies are electronic, with no zero-point energy unless they say so. PET-MAD ran with D3 dispersion. The slab is Al32Ru32, with its lowest 32 atoms held, in a cell of 1.01 nm² by 22.5 Å, with a dipole correction. Its k-mesh is 2×2 shifted for structures and 3×3 for energies, which are extrapolated from a Gaussian smearing of 0.2 eV. Each energy had a search for lower electronic states. rev-vdW-DF2's also tested for a magnet, and the other methods have spin only where it found one. Each layer is the lowest that was found with every copy whole and touching the slab, and with no atom of the slab over about 1.8 Å from its site. It has to repeat with the cell, so an order that doesn't fit is missed. Copies may not come within bonding distance, of about 1.25 single bonds, except by metal, Si or B atoms, or as bare P. Nothing here tests a layer against breaking up, or against a compound of the film.", "known_errors": ["Against 9 binding energies of H, O and small molecules on Ru, Rh and Ir, derived from measurements, the mean absolute error was 0.33 eV (29% of the mean size) in rev-vdW-DF2, 0.49 (43%) in r²SCAN+rVV10, 0.33 (29%) in optB88-vdW and 0.29 (25%) in RPBE. In rev-vdW-DF2, all of them were too strong. RPBE's error is mostly that of NH₃ and two alkanes, which it binds too weakly or not at all. In rev-vdW-DF2, 7 differences between them of over 0.2 eV (0.61 on average) were 25% off, and 100% had the right sign. So rev-vdW-DF2 missed our pass mark (0.2 eV and 25%, with differences under 50% off and 85% right in sign). Trends between faces are barely tested. No measured case had a halogen, a precursor or a large ligand, or was on Mo or a compound.", "Against the 7 densest layers seen in vacuum on Ru and Rh, the mean absolute error was 0.10 of a layer (17% of the mean size) in rev-vdW-DF2, 0.14 (23%) in r²SCAN+rVV10, 0.10 (17%) in optB88-vdW and 0.08 (14%) in RPBE. Ours end where one more molecule binds by under 30 kT, partly at assumed temperatures, and Cl's and Br's were 56% and 31% too dense in rev-vdW-DF2, though slow sticking may limit the measured ones. Against 2 measured falls of binding with coverage on Ru, the mean absolute error was 0.18 eV (41% of the mean size) in rev-vdW-DF2, 0.15 (34%) in r²SCAN+rVV10, 0.18 (40%) in optB88-vdW and 0.07 (16%) in RPBE. So rev-vdW-DF2 met our pass mark (20% in the layers, and 0.2 eV and 50% in the falls). No measured case was of a large ligand, or on Mo or a compound.", "For 42 random fragments and faces, a search twice as long from another seed differed by 0.010 eV a copy on average over 216 counts (4% of their mean change with coverage), and 0.24 at worst, where no atom of the slab had moved by over 0.8 Å. Where one had, it was 0.037 eV a copy on average over 69 counts (11% of their mean change with coverage), and 0.23 at worst.", "In 54 random cases with no spin in the narrower cells, VASP's r²SCAN+rVV10 gave the changes in a copy's mean energy with coverage within 0.011 eV of this program's on average (2.4% of their mean size), and 0.05 eV at worst."], "search": "At each count the learned potential PET-MAD began 64 to 96 relaxations, of ordered and random arrangements and of changes to the lowest. Another learned potential also ranked the lowest, with short anneals. DFT relaxed up to 4 of each count, and a lower one may exist.", "reaction": "NH3(g) → NH* + H2(g)", "how_to_read": "A further copy's energy is the mean for those added since the row before. Structures have z from the clean slab's highest atom. Distances between copies leave out H. Only the last listed copy vibrates, with everything else still, and it needn't be a typical one.", "clean_face_in_rev-vdW-DF2": {"sides_Å": [[10.37, 0.0], [-3.46, 9.77]], "repeats_of_its_smallest_cell": 8, "work_function_eV": 4.91, "highest_atoms_Å": "Al 6.91 6.11 -2.12; Al 1.73 6.11 -2.12; Al 5.18 3.67 -2.12; Al 8.64 1.22 -2.12; Al 0.00 3.67 -2.12; Al 3.46 1.22 -2.12; Al 3.46 8.55 -2.12; Al -1.73 8.55 -2.12; Ru 4.32 6.11 -2.13; Ru -0.86 6.11 -2.13; Ru 2.59 3.67 -2.13; Ru 6.05 1.22 -2.13; Ru 7.78 3.67 -2.13; Ru 0.86 1.22 -2.13; Ru 0.86 8.55 -2.13; Ru 6.05 8.55 -2.13; Al 5.18 7.33 0.00; Al 0.00 7.33 0.00; Al 3.46 4.89 0.00; Al 6.91 2.44 0.00; Al -1.72 4.88 0.00; Al 1.73 2.44 0.00; Al 5.18 0.00 0.00; Al 0.00 0.00 0.00; Ru 6.05 4.89 -0.03; Ru 0.87 4.89 -0.03; Ru 4.32 2.44 -0.03; Ru 7.78 0.00 -0.03; Ru -0.86 2.44 -0.03; Ru 2.59 0.00 -0.03; Ru 2.59 7.33 -0.03; Ru -2.59 7.33 -0.03"}, "layers": [{"copies": 1, "per_nm²": 1.0, "each_further_copy_eV": {"rev-vdW-DF2": -0.56, "r²SCAN+rVV10": -0.63, "optB88-vdW": -0.6, "RPBE": -0.01, "range": "0.62 eV, 138% of their mean size (0.07 eV without RPBE)", "signs": "too near zero to tell"}, "in_rev-vdW-DF2": {"copies_by_their_bonds": {"N to 1 Al and 2 Ru": 1}, "bonds_to_the_slab_Å": {"N–Al": "1.88", "N–Ru": "2.03"}, "mean_bader_charge_e": -0.98, "work_function_eV": 4.7, "largest_move_of_a_slab_atom_Å": 0.2, "the_last_copy's_wavenumbers_cm-1": "399 411 525 694 727 3368", "structure_Å": "N -1.10 8.10 1.12; H -1.24 8.21 2.13"}}, {"copies": 4, "per_nm²": 3.9, "each_further_copy_eV": {"rev-vdW-DF2": -0.58, "r²SCAN+rVV10": -0.62, "optB88-vdW": -0.62, "RPBE": -0.01, "range": "0.61 eV, 133% of their mean size (0.04 eV without RPBE)", "signs": "too near zero to tell"}, "mean_of_all_copies_eV": {"rev-vdW-DF2": -0.57, "r²SCAN+rVV10": -0.62, "optB88-vdW": -0.61, "RPBE": -0.01}, "in_rev-vdW-DF2": {"copies_by_their_bonds": {"N to 1 Al and 2 Ru": 4}, "bonds_to_the_slab_Å": {"N–Al": "1.86", "N–Ru": "2.04 to 2.07"}, "to_the_nearest_other_copy_Å": "3.00", "mean_bader_charge_e": -1.0, "work_function_eV": 4.12, "largest_move_of_a_slab_atom_Å": 0.27, "the_last_copy's_wavenumbers_cm-1": "394 443 535 701 751 3386", "structure_Å": "N 2.73 1.74 1.15; H 2.81 1.69 2.17; N 4.18 8.04 1.15; H 4.11 8.10 2.17; N -2.45 9.06 1.15; H -2.38 9.00 2.17; N 2.45 5.59 1.15; H 2.37 5.64 2.17"}}, {"copies": 6, "per_nm²": 5.9, "each_further_copy_eV": {"rev-vdW-DF2": -0.4, "r²SCAN+rVV10": -0.47, "optB88-vdW": -0.46, "RPBE": 0.14, "range": "0.61 eV, 166% of their mean size (0.07 eV without RPBE)", "signs": "differ, but only by RPBE's"}, "mean_of_all_copies_eV": {"rev-vdW-DF2": -0.52, "r²SCAN+rVV10": -0.57, "optB88-vdW": -0.56, "RPBE": 0.04}, "in_rev-vdW-DF2": {"copies_by_their_bonds": {"N to 1 Al and 2 Ru": 4, "N to 2 Al and 2 Ru": 2}, "bonds_to_the_slab_Å": {"N–Al": "1.86 to 1.91", "N–Ru": "2.04 to 2.38"}, "to_the_nearest_other_copy_Å": "2.98 to 3.24", "mean_bader_charge_e": -1.1, "work_function_eV": 3.74, "largest_move_of_a_slab_atom_Å": 0.29, "the_last_copy_is_bonded": "N to 1 Al and 2 Ru", "the_last_copy's_wavenumbers_cm-1": "393 445 537 709 749 3389", "structure_Å": "N 2.68 9.08 1.13; H 2.74 9.03 2.15; N 2.62 3.71 1.03; H 2.63 3.73 2.05; N -1.07 8.05 1.16; H -1.18 8.10 2.17; N 0.76 1.07 1.20; H 0.73 1.04 2.23; N 7.94 1.67 1.16; H 8.03 1.59 2.17; N 7.67 5.55 1.13; H 7.60 5.59 2.15"}}, {"copies": 8, "per_nm²": 7.9, "each_further_copy_eV": {"rev-vdW-DF2": -0.26, "r²SCAN+rVV10": -0.34, "optB88-vdW": -0.31, "RPBE": 0.27, "range": "0.61 eV, 207% of their mean size (0.08 eV without RPBE)", "signs": "differ, but only by RPBE's"}, "mean_of_all_copies_eV": {"rev-vdW-DF2": -0.45, "r²SCAN+rVV10": -0.51, "optB88-vdW": -0.5, "RPBE": 0.1}, "in_rev-vdW-DF2": {"copies_by_their_bonds": {"N to 1 Al and 2 Ru": 5, "N to 2 Al and 2 Ru": 3}, "bonds_to_the_slab_Å": {"N–Al": "1.86 to 1.90", "N–Ru": "2.02 to 2.40"}, "to_the_nearest_other_copy_Å": "2.98 to 3.21", "mean_bader_charge_e": -1.11, "work_function_eV": 3.48, "largest_move_of_a_slab_atom_Å": 0.18, "the_last_copy_is_bonded": "N to 2 Al and 2 Ru", "the_last_copy's_wavenumbers_cm-1": "210 505 540 736 750 3374", "structure_Å": "N -0.66 4.14 1.14; H -0.55 4.08 2.15; N 2.51 3.57 1.16; H 2.50 3.54 2.18; N 5.59 3.35 1.17; H 5.31 3.55 2.13; N 2.83 8.97 1.14; H 2.99 8.85 2.14; N 8.07 1.65 1.18; H 8.12 1.62 2.20; N 4.32 6.13 1.16; H 4.33 6.14 2.19; N -1.04 8.11 1.12; H -1.17 8.24 2.13; N 6.17 8.65 1.20; H 6.18 8.66 2.23"}}, {"copies": 10, "per_nm²": 9.9, "each_further_copy_eV": {"rev-vdW-DF2": -0.11, "r²SCAN+rVV10": -0.2, "optB88-vdW": -0.16, "RPBE": 0.49, "range": "0.69 eV, 288% of their mean size (0.09 eV without RPBE)", "signs": "differ, but only by RPBE's"}, "mean_of_all_copies_eV": {"rev-vdW-DF2": -0.38, "r²SCAN+rVV10": -0.45, "optB88-vdW": -0.43, "RPBE": 0.18}, "in_rev-vdW-DF2": {"copies_by_their_bonds": {"N to 1 Al and 2 Ru": 6, "N to 2 Al and 2 Ru": 4}, "bonds_to_the_slab_Å": {"N–Al": "1.85 to 1.88", "N–Ru": "2.04 to 2.38"}, "to_the_nearest_other_copy_Å": "2.99 to 3.00", "mean_bader_charge_e": -1.1, "work_function_eV": 3.32, "largest_move_of_a_slab_atom_Å": 0.14, "the_last_copy_is_bonded": "N to 1 Al and 2 Ru", "the_last_copy's_wavenumbers_cm-1": "451 482 551 688 808 3388", "structure_Å": "N -0.65 4.13 1.13; H -0.53 4.04 2.14; N 0.90 1.20 1.18; H 0.92 1.20 2.20; N 2.63 3.64 1.18; H 2.63 3.62 2.20; N 5.64 3.34 1.19; H 5.34 3.55 2.14; N 2.80 9.02 1.13; H 2.93 8.92 2.14; N 8.08 1.61 1.15; H 8.26 1.49 2.15; N 4.35 6.08 1.18; H 4.37 6.08 2.20; N -1.27 8.23 1.19; H -1.57 8.44 2.14; N 6.08 8.53 1.18; H 6.09 8.51 2.20; N 1.17 6.50 1.15; H 1.34 6.38 2.15"}}, {"copies": 12, "per_nm²": 11.8, "each_further_copy_eV": {"rev-vdW-DF2": 0.02, "r²SCAN+rVV10": -0.05, "optB88-vdW": 0.0, "RPBE": 0.61, "range": "0.66 eV, 388% of their mean size (0.07 eV without RPBE)", "signs": "differ, but only by RPBE's"}, "mean_of_all_copies_eV": {"rev-vdW-DF2": -0.32, "r²SCAN+rVV10": -0.38, "optB88-vdW": -0.36, "RPBE": 0.25}, "in_rev-vdW-DF2": {"copies_by_their_bonds": {"N to 1 Al and 2 Ru": 8, "N to 2 Al and 2 Ru": 4}, "bonds_to_the_slab_Å": {"N–Al": "1.86 to 1.87", "N–Ru": "2.05 to 2.32"}, "to_the_nearest_other_copy_Å": "2.94 to 2.99", "mean_bader_charge_e": -1.06, "work_function_eV": 2.98, "largest_move_of_a_slab_atom_Å": 0.12, "the_last_copy_is_bonded": "N to 2 Al and 2 Ru", "the_last_copy's_wavenumbers_cm-1": "253 549 558 713 788 3361", "structure_Å": "N 2.26 5.74 1.18; H 2.08 5.86 2.18; N 9.17 0.85 1.18; H 8.99 0.97 2.18; N 7.77 3.67 1.18; H 7.77 3.67 2.20; N 2.93 1.60 1.18; H 3.10 1.47 2.18; N -2.26 8.93 1.18; H -2.08 8.80 2.18; N 4.65 4.04 1.18; H 4.83 3.92 2.18; N 6.38 6.48 1.18; H 6.56 6.36 2.18; N 3.98 8.18 1.18; H 3.81 8.30 2.18; N 6.05 1.22 1.18; H 6.05 1.22 2.20; N -0.86 6.11 1.18; H -0.86 6.11 2.20; N 0.53 3.29 1.18; H 0.36 3.41 2.18; N 0.86 8.55 1.18; H 0.86 8.55 2.20"}}, {"copies": 13, "per_nm²": 12.8, "each_further_copy_eV": {"rev-vdW-DF2": 2.25, "r²SCAN+rVV10": 2.21, "optB88-vdW": 2.17, "RPBE": 3.09, "range": "0.92 eV, 38% of their mean size (0.08 eV without RPBE)", "signs": "agree"}, "mean_of_all_copies_eV": {"rev-vdW-DF2": -0.12, "r²SCAN+rVV10": -0.18, "optB88-vdW": -0.16, "RPBE": 0.47}, "in_rev-vdW-DF2": {"copies_by_their_bonds": {"N to 1 Al and 2 Ru": 8, "N to 2 Al and 2 Ru": 4, "H to 2 Al; N to 2 Al and 3 Ru": 1}, "bonds_to_the_slab_Å": {"H–Al": "1.98 to 1.99", "N–Al": "1.87 to 1.88", "N–Ru": "2.05 to 2.35"}, "to_the_nearest_other_copy_Å": "2.58 to 2.99", "mean_bader_charge_e": -1.07, "work_function_eV": 3.04, "largest_move_of_a_slab_atom_Å": 0.52, "the_last_copy_is_bonded": "N to 1 Al and 2 Ru", "the_last_copy's_wavenumbers_cm-1": "428 474 534 724 816 3372", "structure_Å": "N 4.68 4.06 1.19; H 4.86 3.94 2.19; N -0.86 6.11 1.13; H -0.86 6.11 2.16; N 7.83 3.62 1.11; H 7.87 3.60 2.14; N 3.97 8.16 1.19; H 3.78 8.28 2.19; N 2.27 5.76 1.19; H 2.10 5.89 2.19; N 9.03 0.85 1.36; H 8.62 1.03 2.28; N 0.87 1.22 0.06; H 0.87 1.22 1.10; N 0.48 3.42 1.36; H 0.18 3.75 2.28; N 3.07 1.59 1.36; H 3.48 1.42 2.28; N 6.05 1.22 1.13; H 6.05 1.22 2.16; N 0.81 8.59 1.11; H 0.78 8.61 2.14; N 6.37 6.46 1.19; H 6.55 6.32 2.19; N -2.20 8.80 1.36; H -1.90 8.46 2.28"}}, {"copies": 14, "per_nm²": 13.8, "mean_of_all_copies_eV": {"rev-vdW-DF2": 0.07, "r²SCAN+rVV10": 0.01, "optB88-vdW": 0.02, "RPBE": 0.68}, "in_rev-vdW-DF2": {"copies_by_their_bonds": {"N to 1 Al and 2 Ru": 8, "N to 2 Al and 2 Ru": 4, "H to 2 Al; N to 2 Al and 3 Ru": 2}, "bonds_to_the_slab_Å": {"H–Al": "1.74 to 1.89", "N–Al": "1.82 to 1.94", "N–Ru": "2.05 to 2.30"}, "to_the_nearest_other_copy_Å": "2.55 to 2.89", "mean_bader_charge_e": -1.09, "work_function_eV": 2.9, "largest_move_of_a_slab_atom_Å": 1.27, "the_last_copy_is_bonded": "H to 2 Al; N to 2 Al and 3 Ru", "the_last_copy's_wavenumbers_cm-1": "445 457 715 756 1589 2634", "structure_Å": "N 7.74 3.68 1.08; H 7.72 3.67 2.10; N 6.08 1.21 1.08; H 6.11 1.22 2.10; N 3.73 8.36 1.62; H 3.21 8.73 2.42; N -2.12 8.96 1.32; H -1.72 8.83 2.25; N 2.93 1.59 1.18; H 3.12 1.46 2.17; N 6.64 6.30 1.62; H 7.16 5.94 2.42; N 4.67 3.90 1.32; H 4.92 3.57 2.25; N 2.12 5.70 1.32; H 1.72 5.83 2.25; N 0.89 8.52 1.08; H 0.89 8.50 2.10; N -0.89 6.14 1.08; H -0.89 6.16 2.10; N 4.35 6.15 0.16; H 4.10 5.79 1.13; N 9.15 0.99 1.32; H 8.90 1.32 2.25; N 0.53 3.29 1.18; H 0.33 3.43 2.17; N 6.02 8.51 0.16; H 6.27 8.87 1.13"}}, {"copies": 16, "per_nm²": 15.8, "mean_of_all_copies_eV": {"rev-vdW-DF2": 0.36, "r²SCAN+rVV10": 0.35, "optB88-vdW": 0.26, "RPBE": 0.98}, "in_rev-vdW-DF2": {"copies_by_their_bonds": {"N to 2 Al and 2 Ru": 8, "N to 2 Al and 1 Ru": 8}, "bonds_to_the_slab_Å": {"N–Al": "1.76 to 2.48", "N–Ru": "2.02 to 2.29"}, "to_the_nearest_other_copy_Å": "2.65", "mean_bader_charge_e": -1.17, "work_function_eV": 3.62, "largest_move_of_a_slab_atom_Å": 1.01, "the_last_copy_is_bonded": "N to 2 Al and 1 Ru", "the_last_copy's_wavenumbers_cm-1": "308 525 709 782 862 3410", "structure_Å": "N 5.79 3.24 0.91; H 5.55 3.41 1.90; N 4.06 8.12 0.91; H 3.82 8.29 1.89; N 7.52 5.68 0.91; H 7.28 5.85 1.90; N 9.25 0.79 0.91; H 9.01 0.96 1.89; N -1.12 8.12 0.91; H -1.36 8.30 1.90; N 0.61 3.24 0.91; H 0.37 3.41 1.89; N 4.07 0.79 0.91; H 3.82 0.96 1.89; N 2.34 5.68 0.91; H 2.10 5.85 1.89; N 6.76 0.72 1.83; H 7.36 0.30 2.55; N 5.03 5.60 1.83; H 5.63 5.18 2.55; N 8.49 3.16 1.83; H 9.08 2.74 2.55; N 6.76 8.05 1.83; H 7.36 7.63 2.55; N -0.15 5.60 1.83; H 0.45 5.18 2.55; N 1.58 0.72 1.83; H 2.17 0.30 2.55; N 1.58 8.05 1.84; H 2.18 7.63 2.55; N 3.30 3.16 1.83; H 3.90 2.74 2.55"}}], "denser_layers": "With 17 copies PET-MAD's relaxations left no such layer: two copies came within bonding distance (32 starts). DFT didn't try that count. So the last row is where the search ended, and a real layer may saturate before or after it.", "whether_the_methods_agree_on_further_copies": {"margin_eV": 0.05, "on_each_member's_sign": {"agree": 1, "disagree": 3, "too_close_to_tell": 3}, "on_each_pair's_order": {"agree": 20, "disagree": 0, "too_close_to_tell": 1}}, "doubts": ["Some of these results are doubtful; see the notes after them."], "notes_on_the_results": {"doubts": ["With 14, 16 in the cell, atoms of the slab move by up to 1.3 Å, which the listed structures don't show. So those energies include a lifting of atoms or a rebuilding of the face, which wasn't searched for itself. They can lie several eV a cell above the lowest, so no further copy's energy is listed between such a row and the next."]}, "run_times": ["a search for a fragment's layers with the learned potential PET-MAD (104 atoms): 1,652 s on 16 vCPUs (AMD EPYC).", "anneals by molecular dynamics, and relaxations with a learned potential, and not DFT, 9 runs (66 to 96 atoms): 92 to 129 s each on one shared H100.", "relaxations with a learned potential, and not DFT, 9 runs (66 to 96 atoms): 1 s each on one shared H100.", "rev-vdW-DF2 relaxation of a slab in our DFT code, 30 runs (64 to 96 atoms): 22 to 218 s each on 16 vCPUs (AMD EPYC, Intel Xeon).", "rev-vdW-DF2 single point on a slab in our DFT code, with a search for lower electronic states, 11 runs (64 to 96 atoms): 40 to 566 s each on 16 vCPUs (AMD EPYC, Intel Xeon).", "r²SCAN+rVV10 single point on a slab in our DFT code, with a search for lower electronic states, 10 runs (64 to 96 atoms): 60 to 226 s each on 16 vCPUs (AMD EPYC, Intel Xeon).", "optB88-vdW single point on a slab in our DFT code, with a search for lower electronic states, 10 runs (64 to 96 atoms): 31 to 109 s each on 16 vCPUs (AMD EPYC, Intel Xeon).", "RPBE single point on a slab in our DFT code, with a search for lower electronic states, 10 runs (64 to 96 atoms): 19 to 114 s each on 16 vCPUs (AMD EPYC, Intel Xeon).", "rev-vdW-DF2 force constants of an adsorbate by finite differences in our DFT code, 9 runs (66 to 96 atoms): 116 to 368 s each on 16 vCPUs (AMD EPYC, Intel Xeon)."]}